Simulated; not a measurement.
{"formula": "Ba2YGaTe5", "space_group": "Cmc2_1", "property": "orbital make-up of the electronic states", "method": {"name": "r²SCAN+rVV10, with Löwdin's projections of the states", "program": "our DFT code", "known_error": "In our tests on 61 crystals, our DFT code and VASP agreed within 0.05 eV on a centre and 1 point on a share nine times in ten, but another choice of orbitals often changes a share by 10 to 60% of itself, and typically moves a centre by 0.1 eV, or by 0.3 for an early metal's d and 0.7 for a metal's p."}, "notes": ["Our DFT code projects the states on free atoms' orbitals, made orthogonal by Löwdin's method, and our own script averages over energy, so counts and shares are approximate.", "A shell's centre is the mean energy of the middle 80% of its filled states, over all its element's atoms, and its marks are the means around their 10% and 90% points. Its count includes its share of the bonds, so a formally empty shell has one too.", "Energies are from the valence-band top, and states are counted down to −17 eV. A shell may have gaps between its marks, so its centre is a mean and needn't be a level. Weight in a distant band can pull a mark far out, and the centre too.", "The shares of the highest filled and the lowest empty state are means over any states that are degenerate with them. Those within 0.3 eV can differ, since a flatter band nearby can outweigh that state.", "The rest of the states lies in shells that aren't named, such as most elements' outer s, or in no orbital, as between the atoms. Most metals' empty p shells aren't projected on, so their neighbours' counts and shares take in part of that weight.", "The empty d shell of Ba is projected on for the shares, and not for the counts.", "The d shells of Ba and Y are wide enough to take in part of the neighbours' states, so their weight in the filled states can be too high.", "These states are calculated without spin–orbit coupling, which would split Ba 5p and Te 5p.", "The remaining notes are on the crystal's structure and ground state.", "Without spin–orbit coupling, a narrow gap in r²SCAN+rVV10 of a compound of Sb, Te, Hg or Tl can be too wide as well as too narrow.", "With spin–orbit coupling a gap in r²SCAN+rVV10 is usually too narrow, so it needn't be nearer the real one than the gap without."], "values": {"filled_shells": {"Ba 5p": {"electrons_per_atom": 6.0, "centre_eV": -12.96, "lower_mark_eV": -13.1, "upper_mark_eV": -12.4}, "Y 4d": {"electrons_per_atom": 1.8, "centre_eV": null, "lower_mark_eV": null, "upper_mark_eV": -1.0}, "Ga 4s": {"electrons_per_atom": 1.2, "centre_eV": -6.78, "lower_mark_eV": -11.4, "upper_mark_eV": -4.5}, "Ga 4p": {"electrons_per_atom": 1.9, "centre_eV": null, "lower_mark_eV": null, "upper_mark_eV": -1.7}, "Te 5s": {"electrons_per_atom": 1.8, "centre_eV": -10.27, "lower_mark_eV": -11.5, "upper_mark_eV": -8.3}, "Te 5p": {"electrons_per_atom": 4.8, "centre_eV": -1.75, "lower_mark_eV": -3.6, "upper_mark_eV": -0.6}}, "shares_within_0.3_eV_of_the_valence_band_top_percent": {"Te 5p": 91, "Ba 5d": 3, "Y 4d": 3, "Ga 4p": 1, "the rest": 2}, "shares_within_0.3_eV_of_the_conduction_band_bottom_percent": {"Te 5p": 35, "Ga 4s": 32, "Ga 4p": 12, "Ba 5d": 6, "Te 5s": 6, "Y 4d": 3, "the rest": 6}, "shares_of_the_highest_filled_state_percent": {"Te 5p": 94, "Ba 5d": 2, "Y 4d": 1, "Ga 4p": 1, "the rest": 2}, "shares_of_the_lowest_empty_state_percent": {"Ga 4s": 34, "Te 5p": 32, "Ga 4p": 12, "Te 5s": 8, "Ba 5d": 7, "Y 4d": 3, "the rest": 5}}, "structure": {"cell": {"a": 4.467, "b": 20.16, "c": 14.149}, "sites": [["Ba", "4a", 0, 0.1215, 0], ["Ba", "4a", 0, 0.1268, 0.3612], ["Y", "4a", 0, 0.204, 0.6625], ["Ga", "4a", 0, 0.4405, 0.2609], ["Te", "4a", 0, 0.0439, 0.653], ["Te", "4a", 0, 0.2969, 0.0175], ["Te", "4a", 0, 0.3126, 0.3168], ["Te", "4a", 0, 0.3518, 0.6795], ["Te", "4a", 0, 0.4984, 0.9207]], "relaxed_in": "r²SCAN+rVV10", "starting_structure": "a measured one from the Crystallography Open Database"}, "ground_state": {"method": "r²SCAN+rVV10", "program": "our DFT code", "energy_above_hull_meV_per_atom": 0, "magnetic_order": "none"}, "notes_on_the_results": {"notes": ["Part of Y 4d lies far down, among the s bands, which pull its lower mark down to −9.0 eV, and can pull its centre too, which comes out at −2.47 eV, so neither is given as a value.", "Part of Ga 4p lies far down, among the s bands, which pull its lower mark down to −10.8 eV, and can pull its centre too, which comes out at −4.65 eV, so neither is given as a value.", "The highest energy at which Ba 5p holds most of the states is −12.73 eV, and the next band begins 1.05 eV above that."]}, "run_times": {"this_property": ["Our DFT code, r²SCAN+rVV10 single point with density of states, 2 runs (18 atoms, 147 k-points, 676-point k-mesh for the density of states): 2.9 to 3.5 min each on 16 vCPUs (AMD EPYC).", "Of these, the runs added for the analysis of the shells (methods run: r²SCAN+rVV10) used 46 vCPU-minutes.", "Of these, the runs added for the analysis of the band edges (methods run: r²SCAN+rVV10) used 56 vCPU-minutes.", "A calculation may also rest on runs that weren't added for it."]}}